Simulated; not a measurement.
{"formula": "Ti2InAl", "space_group": "Pmmn", "property": "magnetic ground state among collinear orders", "method": {"name": "r²SCAN", "program": "dft", "known_error": "On metals with no moment on V to Ni or in an f shell in our tests, it told rightly whether a magnet has a net moment or is an antiferromagnet in 4 of 7, gave moments to 7 of 18 that have no magnetic order, and made weak magnets' moments several times too large. Its competing phases and elements may have used any of our builds. Put on one zero, their energies agreed within 0.13 meV per atom in nine of ten, but about one magnetic run in fifty ended in another state."}, "notes": ["The moments are spins alone, and a site's is that within a sphere whose radius is about 0.4 of its atom's shortest bond.", "r²SCAN can give a metal moments that are too large, or that the real one lacks, and can choose the wrong order."], "caution": "Some of these results are doubtful; see the notes after them.", "structure": {"origin_choice": 2, "cell": {"a": 4.741, "b": 5.895, "c": 5.096}, "sites": [["Ti", "4e", 0.25, 0.5003, 0.1512], ["In", "2a", 0.25, 0.25, 0.6533], ["Al", "2b", 0.25, 0.75, 0.6715]], "relaxed_in": "r²SCAN", "starting_structure": "a calculated one from the Open Quantum Materials Database"}, "values": {"magnetic_order": "antiferromagnetic", "kind_of_order_is_decided_in_this_method": true, "net_moment_μB_per_formula_unit": 0.0, "site_moments_μB": {"Ti": [0.8, -0.8]}, "list_of_orders": [{"order": "the ground state's order (spins opposed in none of the Ti–Ti pairs at 2.80 Å, none at 2.96 Å and all at 4.30 Å)", "energy_meV_per_magnetic_atom": -8.2}, {"order": "spins opposed in none of the Ti–Ti pairs at 2.80 Å, all at 2.96 Å and all at 4.30 Å", "energy_meV_per_magnetic_atom": -6.6}, {"order": "spins opposed in none of the Ti–Ti pairs at 2.80 Å, all at 2.96 Å and none at 4.30 Å", "energy_meV_per_magnetic_atom": -1.2}, {"order": "parallel spins", "energy_meV_per_magnetic_atom": 0}, {"order": "spins opposed in all of the Ti–Ti pairs at 2.80 Å, none at 2.96 Å and all at 4.30 Å (0.6 μB on Ti)", "energy_meV_per_magnetic_atom": 48}]}, "ground_state": {"method": "r²SCAN", "program": "dft", "energy_above_hull_meV_per_atom": 62}, "notes_on_the_results": {"notes": ["By their coarse meshes of k-points, the list's energies can be several meV off.", "Another structure of this formula, one from OQMD in space group P4/mmm, lies 62 meV per atom below the crystal.", "Spins are parallel out to 4.08 Å, and opposed in all of the Ti–Ti pairs at 4.27 Å and in none at 4.74 Å. The spins form (001) layers 1.5 to 3.6 Å apart, two up and two down.", "This is the lowest state found from 18 collinear starts. The list's distances and energies, per Ti, are from rougher runs with fewer k-points, on the structure relaxed from parallel spins. With the two compared states relaxed and with the full k-points, this state lies 8.7 meV per Ti below parallel spins. The list leaves out further states, from +42 up."]}}